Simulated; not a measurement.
{"formula": "BaSrHfSnO6", "space_group": "F-43m", "property": "surface energy and band edges", "of": {"face": "(1 0 0)", "terminations": ["HfSnO4, with BaSrO2 at 2.06 Å beneath it as cut", "BaSrO2, with HfSnO4 at 2.06 Å beneath it as cut"]}, "method": {"name": "r²SCAN on a slab, with HSE06 for the band edges that are marked so", "program": "dft", "known_error": "In our tests on ten faces, ionisation energies were on average 0.4 eV off in HSE06 and 0.8 in r²SCAN, and up to 1.1 and 1.7 too low (MgO), and seven faces' affinities 0.3 and 0.4 eV off on average, and up to 0.9 and 1.2; the surface energy is untested."}, "notes": ["The band edges are the crystal's own, and leave out the face's states in the gap, which either side may hold.", "The cut breaks 11.8 Ba–O (2.91 Å), 11.8 Sr–O (2.91 Å), 2.9 Hf–O (2.07 Å) and 2.9 Sn–O (2.05 Å) bonds per nm², for the two new faces together.", "The slab's two sides differ, so its energy and stress are their means, and any pair of numbers is in the order of the terminations.", "The slab is bare and stoichiometric. A learned potential (PET-OMat) chose its cut and starting positions, from which r²SCAN relaxed it, with its middle held. A reconstruction may have been missed.", "The values leave out spin–orbit coupling.", "The remaining notes are on the crystal's structure and ground state.", "The gap in r²SCAN is typically 20 to 30% too narrow, by our tests."], "caution": "Some of these results are doubtful; see the notes after them.", "values": {"mean_surface_energy_J_per_m2": 1.23, "ionisation_energy_eV": [5.76, 4.41], "electron_affinity_eV": [0.88, -0.47], "ionisation_energy_hse06_eV": [6.37, 5.11], "electron_affinity_hse06_eV": [0.56, -0.7], "filled_surface_states_above_valence_top_eV": 0.4, "empty_surface_states_below_conduction_bottom_eV": 1.78, "mean_tensile_surface_stress_averaged_over_directions_N_per_m": 2.2, "outer_atoms_move_out_from_slab_middle_A": [{"Hf": -0.08, "Sn": -0.07, "O": -0.03}, {"O": 0.01, "Ba": -0.05, "Sr": -0.34}]}, "structure": {"cell": {"a": 8.242}, "sites": [["Ba", "4a", 0, 0, 0], ["Sr", "4b", 0.5, 0.5, 0.5], ["Hf", "4c", 0.25, 0.25, 0.25], ["Sn", "4d", 0.75, 0.75, 0.75], ["O", "24g", -0.0008, 0.25, 0.25]], "relaxed_in": "r²SCAN", "starting_structure": "a calculated one from the Materials Project", "slab": {"atoms": 50, "thickness_A": 20.6, "surface_cell": {"a": 5.83, "b": 5.83, "gamma": 90.0}}}, "ground_state": {"method": "r²SCAN", "program": "dft", "energy_above_hull_meV_per_atom": 19, "magnetic_order": "none"}, "notes_on_the_results": {"notes": ["The lowest of the face's empty states lies only 1.31 eV under the lower of the two vacuum levels. If it's on that side, it may reach well outside the face."]}, "run_times": {"this_property": ["The learned potential PET-OMat, first guess at the structure, which DFT may not use (10 atoms): 10 s on 4 vCPUs (Intel Xeon).", "The learned potential PET-OMat, screening and relaxations of candidate slabs, 4 runs (at most 128 atoms): from 40 s (1 face) to 5.2 min (8 faces) on 16 vCPUs (AMD EPYC), summing to 10 min.", "r²SCAN single point, 11 runs (cell with vacuum): from 29 s (50 atoms, 16 k-points) to 10 min (80 atoms, 60 k-points) on 16 vCPUs (Intel Xeon), summing to 44 min.", "r²SCAN single point, 10 runs: from 8 s (10 atoms, 80 k-points) to 4.5 min (10 atoms, 1,512 k-points) on 4 vCPUs, summing to 14 min.", "r²SCAN relaxation in a fixed cell (30 atoms, 9 k-points, cell with vacuum, 6 steps): 38 s on 4 vCPUs (AMD EPYC 9R45).", "r²SCAN relaxation in a fixed cell, 2 runs (cell with vacuum): 36 s (50 atoms, 9 k-points, 7 steps) and 68 s (60 atoms, 6 k-points, 8 steps) on 16 vCPUs (Intel Xeon).", "r²SCAN relaxation in a fixed cell (40 atoms, 6 k-points, cell with vacuum, 6 steps): 5 s on one H100 GPU.", "r²SCAN single point with band energies, 2 runs (cell with vacuum): 87 s (50 atoms, 16 k-points, bands at 28 k-points) and 2.4 min (60 atoms, 12 k-points, bands at 22 k-points) on 16 vCPUs (Intel Xeon).", "r²SCAN single point with band energies (10 atoms, 4×4×4 k-mesh, bands at 1 k-point): 8 s on 4 vCPUs (Intel Xeon).", "HSE06 single point with band energies (10 atoms, 4×4×4 k-mesh, bands at 1 k-point): 17 s on 16 vCPUs (AMD EPYC).", "HSE06 single point, 2 runs (cell with vacuum): 59 s (30 atoms, 9 k-points) and 84 s (40 atoms, 6 k-points) on 16 vCPUs (Intel Xeon).", "Together these used 18 vCPU-hours and 5 s of an H100.", "These runs were for 6 cuts of its faces together."]}}